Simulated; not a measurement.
{"formula": "Ca5Ga2", "space_group": "Ibam", "property": "electric field gradients and quadrupole couplings", "method": {"name": "r²SCAN", "program": "dft", "known_error": "In our tests on 74 crystals, 83 quadrupole couplings of various elements lay typically 10% from the measured ones, and within 25% four times in five, though small ones can be far off."}, "notes": ["The gradients are for atoms at rest. Vzz is the tensor's principal value of largest size. A coupling is the size of eQVzz/h, for the isotope's tabulated quadrupole moment Q (Stone, IAEA, INDC(NDS)-0833, 2021). A site's number counts its element's sites in the structure's order."], "caution": "Some of these results are doubtful; see the notes after them.", "structure": {"cell": {"a": 7.597, "b": 15.709, "c": 7.069}, "sites": [["Ca", "4a", 0, 0, 0.25], ["Ca", "8g", 0, 0.2309, 0.25], ["Ca", "8j", 0.1434, 0.4174, 0], ["Ga", "8j", 0.2508, 0.6218, 0]], "relaxed_in": "r²SCAN", "starting_structure": "a calculated one from the Alexandria database"}, "values": {"sites": {"Ca1": {"Vzz_1e21_V_per_m2": 0.74, "asymmetry": 0.79, "isotope": "43Ca", "quadrupole_coupling_size_MHz": 0.733, "highest_NQR_line_MHz": 0.147}, "Ca2": {"Vzz_1e21_V_per_m2": -0.97, "asymmetry": 0.92, "isotope": "43Ca", "quadrupole_coupling_size_MHz": 0.96, "highest_NQR_line_MHz": 0.187}, "Ca3": {"Vzz_1e21_V_per_m2": 1.65, "asymmetry": 0.1, "isotope": "43Ca", "quadrupole_coupling_size_MHz": 1.63, "highest_NQR_line_MHz": 0.349}, "Ga": {"Vzz_1e21_V_per_m2": -0.49, "asymmetry": 0.51, "Vzz_axis": "at 47° to its shortest bond (to Ca)", "isotope": "69Ga", "quadrupole_coupling_size_MHz": 2.02, "highest_NQR_line_MHz": 1.05}}}, "ground_state": {"method": "r²SCAN", "program": "dft", "energy_above_hull_meV_per_atom": 28, "magnetic_order": "none"}, "notes_on_the_results": {"notes": ["By Löwdin's projections, Ga's p orbital along the axis of Vzz holds 1.03 electrons, and the two across it 1.03 each on average. These counts move charge from anions to cations, so they compare only between sites with like neighbours, and to about 0.03 electron. In our tests an imbalance of under 0.2 electron followed the gradient poorly.", "At Ca1, Ca2 and Ca3, a coarser mesh of k-points may change the gradient by up to a quarter, or by 0.04 × 10²¹ V/m² where it is small.", "Where the asymmetry is near 1, Vzz's sign and axis say little."]}, "run_times": {"this_property": ["r²SCAN single point with electric field gradients, 2 runs (14 atoms): 11 s (240 k-points) and 17 s (432 k-points) on 16 vCPUs (AMD EPYC).", "r²SCAN single point (14 atoms, 240 k-points): 14 s on 16 vCPUs (AMD EPYC).", "Together these used 11 vCPU-minutes."]}}